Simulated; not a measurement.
{"formula": "KMnMo2O8", "space_group": "P-1", "property": "band gap", "method": {"name": "HSE06, without phonons or spin–orbit coupling", "program": "dft", "known_error": "In our tests on 44 magnetic insulators of 3d metals, HSE06 missed the measured gap, mostly an edge of absorption, by 0.7 eV on average, and was usually too wide."}, "notes": ["Whether the gap is direct is judged in the zone of the magnetic cell, which is twice as large as the crystal's primitive cell and folds its bands.", "Excitations within a partly filled d shell can absorb light far below this gap.", "The remaining notes are on the crystal's structure and ground state.", "r²SCAN+U can choose the wrong magnetic order, or give one to a crystal that really has none."], "values": {"band_gap_eV": 3.18, "gap_type": "indirect", "least_direct_gap_eV": 3.26, "sizes_of_the_largest_moments_within_atomic_spheres_μB": {"Mn": 3.29}}, "structure": {"cell": {"a": 5.227, "b": 5.321, "c": 7.678, "alpha": 84.51, "beta": 87.4, "gamma": 67.42}, "sites": [["K", "1a", 0, 0, 0], ["Mn", "1b", 0, 0, 0.5], ["Mo", "2i", 0.3833, 0.3623, 0.2892], ["O", "2i", 0.2434, 0.7986, 0.6884], ["O", "2i", 0.2143, 0.2173, 0.4523], ["O", "2i", 0.267, 0.7148, 0.3129], ["O", "2i", 0.3045, 0.3201, 0.0817]], "relaxed_in": "r²SCAN+U (U = 1.7 eV on Mn and 2.7 eV on Mo)", "starting_structure": "a calculated one from the Open Quantum Materials Database"}, "ground_state": {"method": "r²SCAN+U", "program": "dft", "energy_above_hull_meV_per_atom": 1, "band_gap_eV": 1.8, "magnetic_order": "antiferromagnetic"}, "run_times": {"this_property": ["HSE06 single point with band energies (24 atoms, 24 k-points, bands at 4 k-points, spin-polarised): 79 s on 16 vCPUs (Intel Xeon)."]}}